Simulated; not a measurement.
{"formula": "WMoSe4", "space_group": "P-3m1", "property": "Seebeck coefficient against doping and temperature", "of": {"carriers": "electrons"}, "method": {"name": "Boltzmann equation at a constant relaxation time, on HSE06's bands with spin–orbit coupling, as our own script fitted them to its levels and r²SCAN's", "program": "The DFT code and BoltzTraP2 26.3.1", "known_error": "In our tests on 16 doped crystals with gaps under 1 eV in r²SCAN, it missed 66 measured coefficients by 20 μV/K in the median, and nine in ten by under 70. Our checks add no k-points between the lines that a note describes, so a value can occasionally be off by several times what they show, above all where many bands cross near an edge, as in a supercell."}, "notes": ["Each mass is that of one parabolic band with as many electrons and the same conductivity or Seebeck coefficient.", "The values without an axis are for grains of all orientations side by side.", "While one sign of carrier conducts, the coefficient depends on how the relaxation time changes with energy, and not on its length. The second set of values has scattering in proportion to the density of states, which in doped crystals missed measurements by more, nearly always falling short, and sometimes had the wrong sign.", "The highest power factor is sought among the dopings of 10¹⁷ to 10²¹ per cm³ that give the coefficient the carriers' own sign, and leave the Fermi level within 0.5 eV of the gap.", "Doping only moves the Fermi level in the static crystal's bands, which is crude at 10²¹ per cm³. Phonon drag and polarons are left out, and whether the crystal can be so doped or so heated isn't calculated."], "caution": "The crystal's structure or ground state is in some doubt; see the notes after the results.", "values": {"net_doping_per_cm3": [1e+18, 1e+19, 1e+20, 1e+21], "seebeck_coefficient_microvolt_per_K": {"300 K": [-587, -390, -202, -60], "600 K": [-678, -480, -285, -114], "900 K": [-722, -532, -336, -153]}, "seebeck_coefficient_with_scattering_by_density_of_states_microvolt_per_K": {"300 K": [-532, -335, -152, -37], "600 K": [-626, -428, -235, -71], "900 K": [-651, -479, -284, -103]}, "seebeck_coefficient_by_axis_microvolt_per_K": {"a": {"300 K": [-600, -402, -213, -61], "600 K": [-685, -487, -291, -112], "900 K": [-723, -534, -337, -150]}, "c": {"300 K": [-528, -330, -134, -45], "600 K": [-623, -425, -234, -137], "900 K": [-714, -518, -326, -185]}}, "conductivity_over_relaxation_time_1e18_per_ohm_m_s": {"300 K": [0.04, 0.4, 3.8, 30], "600 K": [0.033, 0.33, 3.3, 28], "900 K": [0.029, 0.29, 2.9, 26]}, "conductivity_over_relaxation_time_by_axis_1e18_per_ohm_m_s": {"a": {"300 K": [0.049, 0.49, 4.9, 43], "600 K": [0.045, 0.45, 4.4, 39], "900 K": [0.04, 0.4, 3.9, 35]}, "c": {"300 K": [0.021, 0.21, 1.7, 4.1], "600 K": [0.011, 0.11, 0.95, 5.5], "900 K": [0.0079, 0.078, 0.75, 6.1]}}, "undoped_seebeck_coefficient_microvolt_per_K": {"600 K": 19, "900 K": 33}, "undoped_seebeck_coefficient_with_scattering_by_density_of_states_microvolt_per_K": {"600 K": 637, "900 K": 486}, "undoped_seebeck_coefficient_by_axis_microvolt_per_K": {"a": {"600 K": 82, "900 K": 66}, "c": {"600 K": -1058, "900 K": -568}}, "undoped_conductivity_over_relaxation_time_1e18_per_ohm_m_s": {"600 K": 3.5e-05, "900 K": 0.004}, "undoped_conductivity_over_relaxation_time_by_axis_1e18_per_ohm_m_s": {"a": {"600 K": 4.9e-05, "900 K": 0.0056}, "c": {"600 K": 5.8e-06, "900 K": 0.0006}}, "undoped_carriers_of_each_sign_per_cm3": {"600 K": 490000000000000.0, "900 K": 6.2e+16}, "fermi_level_above_the_conduction_band_bottom_eV": {"300 K": [-0.11, -0.05, 0.01, 0.15], "600 K": [-0.29, -0.17, -0.04, 0.13], "900 K": [-0.48, -0.3, -0.12, 0.1]}, "conductivity_mass_in_electron_masses": {"300 K": [0.71, 0.71, 0.74, 0.95], "600 K": [0.84, 0.84, 0.86, 1.0], "900 K": [0.97, 0.97, 0.98, 1.1]}, "seebeck_mass_in_electron_masses": {"300 K": [2.1, 2.1, 2.1, 2.0], "600 K": [2.1, 2.1, 2.1, 2.1], "900 K": [2.1, 2.1, 2.1, 2.1]}, "highest_power_factor_over_relaxation_time_1e10_W_per_m_K2_s": {"300 K": 17, "600 K": 39, "900 K": 60}, "doping_at_that_power_factor_per_cm3": {"300 K": 2e+20, "600 K": 5e+20, "900 K": 9e+20}, "seebeck_coefficient_at_that_power_factor_microvolt_per_K": {"300 K": -149, "600 K": -154, "900 K": -164}, "gap_of_these_bands_eV": 1.31}, "structure": {"cell": {"a": 3.303, "c": 26.241}, "sites": [["W", "2d", "1/3", "2/3", 0.1252], ["Mo", "2d", "1/3", "2/3", 0.6247], ["Se", "2d", "1/3", "2/3", 0.3121], ["Se", "2d", "1/3", "2/3", 0.4384], ["Se", "2d", "1/3", "2/3", 0.8113], ["Se", "2d", "1/3", "2/3", 0.9382]], "relaxed_in": "r²SCAN+rVV10", "starting_structure": "a calculated one from the Alexandria database"}, "ground_state": {"method": "r²SCAN+rVV10", "program": "dft", "energy_above_hull_meV_per_atom": 1, "magnetic_order": "none"}, "notes_on_the_results": {"notes": ["The bands are r²SCAN's, corrected by a fit to HSE06's own levels at 35 k-points. Near the edges the fit misses a point that is left out of it by about 6 meV, on average.", "The bands have a gap of 1.31 eV.", "The sums count the calculated bands' states within 1.2 eV of the band edges, with BoltzTraP2's limit on the Fermi function's argument (fd._FD_XMAX) set to 60. For the second set, our script finds the mean squared velocity at each energy in bins of 0.005 meV, on up to eight randomly shifted k-meshes.", "BoltzTraP2 interpolated the bands from 812 k-points that symmetry leaves distinct, and misses further points near the edges by about 1 meV. The crystal's lattice planes lie up to 26.2 Å apart, so each k-point near a band edge was put on a line of 16 across the zone, at right angles to those planes. As a check, the sums were repeated with lines of half as many, and with a Fourier series that is smoother from one line to the next, each time with other random shifts. That changes the given tables of Seebeck coefficients and conductivities by 1% or less, with a coefficient's size taken as at least 86 μV/K and at most 500.", "At 900 K and light doping, the undoped crystal's own electrons and holes shrink the second set's values. Those values then hang on the gap.", "The undoped values hang on the gap, and the coefficient above all on the assumption that electrons and holes have the same relaxation time. At 600 and 900 K they hold only for a perfect crystal, since a real one's defects can outnumber so few carriers. At 300 K so few carriers cross the gap that they aren't given.", "The remaining notes are on the crystal's structure and ground state.", "At its size, the gap in r²SCAN+rVV10 is typically 20 to 40% too narrow, by our tests, and can be under half the real one."]}, "run_times": {"this_property": ["r²SCAN single point, 2 runs (12 atoms): 7 s (49 k-points) and 12 s (225 k-points) on 4 vCPUs (AMD EPYC).", "r²SCAN single point with band energies, 2 runs (12 atoms, 49 k-points): 10 s (bands at 20 k-points) and 14 s (bands at 47 k-points) on 4 vCPUs (AMD EPYC).", "r²SCAN+SOC single point with band energies, 16 runs (12 atoms, 49 k-points): from 9 s (bands at 5 k-points) to 99 s (bands at 72 k-points) on 16 vCPUs, summing to 13 min.", "Gaussian-process model of a hybrid's correction to the bands, 3 runs: 1 to 2 s each on 4 vCPUs (AMD EPYC), summing to 4 s.", "HSE06+SOC single point with band energies, 5 runs (12 atoms, 25 k-points, bands at 6 k-points, light settings): 62 to 82 s each on 32 vCPUs (AMD EPYC), summing to 6.2 min.", "BoltzTraP2, band interpolation and Boltzmann transport, 3 runs (12 atoms, 12 bands): from 14 s (412 irreducible k-points) to 86 s (812 irreducible k-points) on 4 vCPUs (AMD EPYC), summing to 3.0 min.", "Together these used 6.9 vCPU-hours."]}}